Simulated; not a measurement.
{"formula": "AgMnTiS4", "space_group": "Imma", "property": "phonon spectrum", "method": {"name": "harmonic phonons by finite displacements in r²SCAN", "program": "Our DFT code for the forces and phonopy 4.13 for the interpolation, with our own scripts for the force constants and sums", "known_error": "In our tests of r²SCAN, 11 of 136 crystals with a measured structure had an imaginary mode, and in 7 crystals whose lowest mode was at 20i to 73i cm⁻¹, VASP's lay within 9 cm⁻¹ of it."}, "notes": ["The force constants are from frozen waves at 5 distinct wavevectors, on a superlattice that is at least 14 Å across. The softest waves were calculated again with more k-points.", "The electrons are smeared by 0.15 eV, which weakens any anomaly that comes from the Fermi surface.", "The zone's boundary is listed only where a wave doubles the cell.", "The k-points can move a metal's low modes far: in our tests a denser mesh raised one by half in one metal, and made a large imaginary one real in another.", "The dispersion's lines are in the reciprocal axes of the conventional cell, and run from Γ up to the wave that doubles the primitive cell. A point with * is interpolated, which is least sure for the lowest branches, and can make a real mode imaginary.", "A negative frequency is an imaginary one.", "Wavevectors q are in the reciprocal axes of the conventional cell.", "The remaining notes are on the crystal's structure and ground state.", "Without a U, r²SCAN can turn an insulating sulfide or selenide with moments into a metal, as r²SCAN did GaV₄S₈ in our tests, though most such metals had no gap in HSE06 either.", "r²SCAN can give a metal moments that are too large, or that the real one lacks, and can choose the wrong order."], "caution": "Some of these results are doubtful; see the notes after them.", "values": {"has_imaginary_modes": true, "most_imaginary_frequency_cm-1": -30, "most_imaginary_at": "q = (0, 0, 1)", "highest_frequency_cm-1": 376, "optical_frequencies_at_gamma_cm-1": [73, 74, 78, 79, 83, 83, 86, 92, 101, 111, 124, 126, 134, 150, 164, 176, 191, 196, 203, 209, 217, 218, 221, 221, 221, 243, 244, 253, 261, 266, 272, 312, 314, 329, 332, 336, 338, 373, 376], "frequencies_at_zone_boundary_cm-1": {"q = (0, 0, 1)": [-30, 34, 44, 57, 58, 61, 69, 79, 85, 101, 101, 123, 125, 141, 146, 148, 153, 157, 159, 168, 190, 190, 198, 205, 216, 222, 230, 235, 238, 239, 249, 252, 287, 294, 316, 316, 325, 328, 333, 335, 359, 361], "q = (0, 1/2, 1/2)": [23, 28, 65, 68, 72, 72, 79, 83, 88, 99, 112, 119, 122, 137, 140, 156, 165, 167, 170, 175, 183, 193, 202, 208, 215, 216, 222, 228, 232, 244, 250, 256, 280, 282, 317, 320, 324, 326, 333, 352, 365, 365], "q = (1/2, 0, 1/2)": [45, 47, 52, 54, 78, 82, 87, 89, 94, 116, 120, 124, 127, 152, 155, 157, 160, 172, 174, 175, 176, 194, 206, 211, 213, 223, 230, 235, 240, 243, 251, 262, 266, 296, 311, 312, 328, 331, 331, 342, 365, 368], "q = (1/2, 1/2, 0)": [56, 56, 57, 57, 80, 80, 92, 92, 102, 102, 121, 121, 135, 135, 142, 142, 163, 163, 183, 183, 198, 198, 200, 200, 216, 216, 239, 239, 241, 241, 252, 252, 284, 284, 316, 316, 325, 325, 341, 341, 359, 359]}, "dispersion_cm-1": {"(ζ, 0, 0)": {"ζ = 0": [0, 0, 0, 73, 74, 78, 79, 83, 83, 86, 92, 101, 111, 124, 126, 134, 150, 164, 176, 191, 196, 203, 209, 217, 218, 221, 221, 221, 243, 244, 253, 261, 266, 272, 312, 314, 329, 332, 336, 338, 373, 376], "ζ = 1/2*": [33, 46, 54, 61, 68, 83, 83, 89, 91, 96, 110, 129, 135, 144, 149, 158, 159, 163, 173, 180, 186, 188, 202, 210, 220, 229, 233, 236, 237, 239, 250, 261, 279, 288, 311, 316, 324, 325, 337, 337, 365, 366], "ζ = 1": [-30, 34, 44, 57, 58, 61, 69, 79, 85, 101, 101, 123, 125, 141, 146, 148, 153, 157, 159, 168, 190, 190, 198, 205, 216, 222, 230, 235, 238, 239, 249, 252, 287, 294, 316, 316, 325, 328, 333, 335, 359, 361]}, "(0, ζ, 0)": {"ζ = 0": [0, 0, 0, 73, 74, 78, 79, 83, 83, 86, 92, 101, 111, 124, 126, 134, 150, 164, 176, 191, 196, 203, 209, 217, 218, 221, 221, 221, 243, 244, 253, 261, 266, 272, 312, 314, 329, 332, 336, 338, 373, 376], "ζ = 1/2*": [19, 49, 63, 69, 73, 75, 75, 81, 85, 86, 99, 108, 126, 132, 136, 151, 165, 170, 171, 179, 186, 189, 198, 198, 217, 219, 220, 228, 241, 248, 251, 257, 278, 281, 317, 320, 324, 327, 333, 350, 361, 366], "ζ = 1": [-30, 34, 44, 57, 58, 61, 69, 79, 85, 101, 101, 123, 125, 141, 146, 148, 153, 157, 159, 168, 190, 190, 198, 205, 216, 222, 230, 235, 238, 239, 249, 252, 287, 294, 316, 316, 325, 328, 333, 335, 359, 361]}, "(0, 0, ζ)": {"ζ = 0": [0, 0, 0, 73, 74, 78, 79, 83, 83, 86, 92, 101, 111, 124, 126, 134, 150, 164, 176, 191, 196, 203, 209, 217, 218, 221, 221, 221, 243, 244, 253, 261, 266, 272, 312, 314, 329, 332, 336, 338, 373, 376], "ζ = 1/2*": [37, 39, 65, 66, 66, 72, 75, 78, 80, 93, 113, 115, 117, 134, 140, 145, 146, 161, 168, 186, 190, 193, 199, 206, 221, 224, 225, 229, 236, 241, 255, 261, 274, 276, 312, 317, 332, 333, 333, 335, 367, 371], "ζ = 1": [-30, 34, 44, 57, 58, 61, 69, 79, 85, 101, 101, 123, 125, 141, 146, 148, 153, 157, 159, 168, 190, 190, 198, 205, 216, 222, 230, 235, 238, 239, 249, 252, 287, 294, 316, 316, 325, 328, 333, 335, 359, 361]}}, "density_of_states": {"bin_width_cm-1": 20, "percent_of_modes": [0, 2, 5, 8, 8, 5, 5, 6, 7, 8, 6, 8, 7, 3, 3, 4, 8, 2, 4], "percent_imaginary": "<0.1"}, "mean_frequency_cm-1": null, "zero_point_energy_meV_per_atom": null, "vibrational_entropy_J_per_K_mol_atoms": null, "isochoric_heat_capacity_J_per_K_mol_atoms": null}, "structure": {"cell": {"a": 7.223, "b": 7.412, "c": 10.192}, "sites": [["Ag", "4e", 0, 0.25, 0.6271], ["Mn", "4a", 0, 0, 0], ["Ti", "4c", 0.25, 0.25, 0.25], ["S", "8h", 0, 0.0256, 0.2388], ["S", "8i", 0.2245, 0.25, 0.0131]], "relaxed_in": "r²SCAN", "starting_structure": "a calculated one, made by putting other elements into a structure from the Materials Project or the Crystallography Open Database and relaxing it with the learned potential PET-OMat"}, "ground_state": {"method": "r²SCAN", "program": "our DFT code", "energy_above_hull_meV_per_atom": 3, "magnetic_order": "ferromagnetic"}, "notes_on_the_results": {"notes": ["There are imaginary modes at 1 of the 5 wavevectors that were calculated. The lowest calculated mode is 30i cm⁻¹ at the zone-boundary point q = (0, 0, 1). It has 81% of its kinetic energy on S and 16% on Ag. S moves furthest. So in r²SCAN the crystal would distort at 0 K, but that functional can invent such a mode in a magnetic metal. In our test it gave a stable ferromagnet (hcp Co) a mode of about 250i cm⁻¹ in two codes, where PBEsol has a real one at 266 cm⁻¹.", "The sums over the modes don't count as values, since they need every mode to be real. With every imaginary mode taken as a real one of the same size, the sums over the zone give a mean frequency of 193 cm⁻¹, a zero-point energy of 35.9 meV per atom, and at 298 K an entropy of 31.6 and a heat capacity of 22.9 J/(K·mol of atoms). The lowest gap in the spectrum runs from 300 to 311 cm⁻¹.", "It's calculated as a metal, without LO–TO splitting, so if the real crystal has a gap, the top of each band of modes may be too low.", "The forces are those of its calculated ferromagnetic order at 0 K."]}, "run_times": {"this_property": ["Our DFT code, r²SCAN single point, 87 runs (spin-polarised): from 13 s (14 atoms, 6×6×6 k-mesh) to 9.6 min (28 atoms, 256 k-points) on 16 vCPUs, summing to 2.9 h.", "phonopy, phonon spectrum and thermal properties from given force constants (14 atoms): 2 s on 4 vCPUs (AMD EPYC).", "phonopy, phonon density of states from given force constants (14 atoms): 2 s on 4 vCPUs (AMD EPYC).", "phonopy, phonon dispersion from given force constants (14 atoms): 2 s on 4 vCPUs (AMD EPYC).", "Together these used 46 vCPU-hours."]}}